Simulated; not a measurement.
{"formula": "Ag2MgTiSe4", "space_group": "I-4", "property": "Seebeck coefficient against doping and temperature", "of": {"carriers": "electrons"}, "method": {"name": "Boltzmann equation at a constant relaxation time, on r²SCAN's bands with spin–orbit coupling and without rVV10", "program": "The DFT code and BoltzTraP2 26.3.1", "known_error": "In our only tests with gaps over 1 eV in r²SCAN, on three oxides and TiCoSb, whose gaps reach 2.2 eV, it fell short of all 14 measured coefficients, typically by a third."}, "notes": ["BoltzTraP2 interpolated the bands from 171 k-points that symmetry leaves distinct, and misses further points near the edges by about 1 meV.", "Each mass is that of one parabolic band with as many electrons and the same conductivity or Seebeck coefficient. Those are of the electrons alone, and count the undoped crystal's own among them.", "The values without an axis are for grains of all orientations side by side.", "While one sign of carrier conducts, the coefficient depends on how the relaxation time changes with energy, and not on its length. The second set of values has scattering in proportion to the density of states, which in doped crystals missed measurements by more, nearly always falling short, and sometimes had the wrong sign.", "The highest power factor is sought among the dopings of 10¹⁷ to 10²¹ per cm³ that give the coefficient the carriers' own sign, and leave the Fermi level within 0.5 eV of the gap.", "Doping only moves the Fermi level in the static crystal's bands, which is crude at 10²¹ per cm³. Phonon drag and polarons are left out, and whether the crystal can be so doped or so heated isn't calculated.", "The remaining notes are on the crystal's structure and ground state.", "r²SCAN+rVV10 puts Cu's and Ag's filled d levels too high, so such a compound's gap is typically 0.6 to 1.1 eV too narrow, and can close."], "caution": "Some of these results are doubtful; see the notes after them.", "values": {"net_doping_per_cm3": [1e+18, 1e+19, 1e+20, 1e+21], "seebeck_coefficient_microvolt_per_K": {"300 K": [-610, -413, -227, -73], "600 K": [-702, -504, -308, -126], "900 K": [-718, -549, -352, -162]}, "seebeck_coefficient_with_scattering_by_density_of_states_microvolt_per_K": {"300 K": [-511, -317, -153, -44], "600 K": [-634, -437, -246, -79], "900 K": [-666, -491, -295, -110]}, "seebeck_coefficient_by_axis_microvolt_per_K": {"a": {"300 K": [-624, -427, -236, -71], "600 K": [-705, -507, -310, -124], "900 K": [-718, -549, -351, -159]}, "c": {"300 K": [-560, -364, -186, -80], "600 K": [-687, -489, -298, -136], "900 K": [-716, -551, -355, -173]}}, "conductivity_over_relaxation_time_1e18_per_ohm_m_s": {"300 K": [0.019, 0.19, 1.9, 16], "600 K": [0.017, 0.17, 1.6, 14], "900 K": [0.014, 0.14, 1.4, 12]}, "conductivity_over_relaxation_time_by_axis_1e18_per_ohm_m_s": {"a": {"300 K": [0.023, 0.23, 2.3, 21], "600 K": [0.021, 0.21, 2.0, 18], "900 K": [0.018, 0.17, 1.7, 15]}, "c": {"300 K": [0.013, 0.12, 1.0, 7.0], "600 K": [0.0084, 0.083, 0.8, 6.7], "900 K": [0.007, 0.068, 0.67, 5.9]}}, "undoped_seebeck_coefficient_microvolt_per_K": {"600 K": 37, "900 K": -25}, "undoped_seebeck_coefficient_with_scattering_by_density_of_states_microvolt_per_K": {"600 K": -54, "900 K": -111}, "undoped_seebeck_coefficient_by_axis_microvolt_per_K": {"a": {"600 K": -10, "900 K": -35}, "c": {"600 K": 226, "900 K": 22}}, "undoped_conductivity_over_relaxation_time_1e18_per_ohm_m_s": {"600 K": 2.7e-05, "900 K": 0.0035}, "undoped_conductivity_over_relaxation_time_by_axis_1e18_per_ohm_m_s": {"a": {"600 K": 3.3e-05, "900 K": 0.0044}, "c": {"600 K": 1.6e-05, "900 K": 0.0019}}, "undoped_carriers_of_each_sign_per_cm3": {"600 K": 800000000000000.0, "900 K": 1.3e+17}, "fermi_level_above_the_conduction_band_bottom_eV": {"300 K": [-0.11, -0.05, 0.02, 0.14], "600 K": [-0.29, -0.17, -0.04, 0.12], "900 K": [-0.49, -0.31, -0.13, 0.08]}, "conductivity_mass_in_electron_masses": {"300 K": [1.5, 1.5, 1.5, 1.7], "600 K": [1.7, 1.7, 1.7, 2.0], "900 K": [2.0, 2.0, 2.1, 2.3]}, "seebeck_mass_in_electron_masses": {"300 K": [2.5, 2.5, 2.6, 2.5], "600 K": [2.5, 2.5, 2.5, 2.4], "900 K": [2.4, 2.4, 2.4, 2.3]}, "highest_power_factor_over_relaxation_time_1e10_W_per_m_K2_s": {"300 K": 12, "600 K": 24, "900 K": 32}, "doping_at_that_power_factor_per_cm3": {"300 K": 3e+20, "600 K": 6e+20, "900 K": 8e+20}, "seebeck_coefficient_at_that_power_factor_microvolt_per_K": {"300 K": -144, "600 K": -166, "900 K": -177}, "gap_of_these_bands_eV": 1.32}, "structure": {"cell": {"a": 5.984, "c": 11.459}, "sites": [["Ag", "2a", 0, 0, 0], ["Ag", "2c", 0, 0.5, 0.25], ["Mg", "2b", 0, 0, 0.5], ["Ti", "2d", 0, 0.5, 0.75], ["Se", "8g", 0.2267, 0.2622, 0.6303]], "relaxed_in": "r²SCAN+rVV10", "starting_structure": "a calculated one from the Alexandria database"}, "ground_state": {"method": "r²SCAN+rVV10", "program": "dft", "energy_above_hull_meV_per_atom": 90, "magnetic_order": "none"}, "notes_on_the_results": {"notes": ["The undoped crystal's own electrons and holes change the coefficient by 10 μV/K or more up to 10¹⁸ per cm³ at 900 K, and the second set's often at heavier doping and lower temperature too. Those values hang on the gap, and on giving electrons and holes the same relaxation time. r²SCAN usually makes a gap too narrow. HSE06 gives these bands a gap of 2.02 eV.", "The bands have a gap of 1.32 eV, against a gap of 1.34 eV without spin–orbit coupling.", "Within 0.3 eV of their bottom, the conduction bands have minima at the zone-boundary point k = (0, 0, 1) (one valley), at Γ (one valley, 0.02 eV higher) and at the zone-boundary point k = (0, 0, 1) (one valley, 0.07 eV higher). Here k is in the reciprocal axes of the conventional cell. Valleys with a barrier of under 15 meV between them count as one.", "The undoped values hang on the gap, and the coefficient above all on the assumption that electrons and holes have the same relaxation time. At 600 K the two sets disagree even in its sign, so the bands alone don't settle it. At 600 K they hold only for a perfect crystal, since a real one's defects can outnumber so few carriers. At 600 K the coefficient can be tens of μV/K off, since the sums count no state over 18 kT from the Fermi level. At 300 K the gap is too wide for the sums to give them."]}, "run_times": {"this_property": ["r²SCAN single point, 2 runs (8 atoms): 6 s (4×4×4 k-mesh) and 16 s (200 k-points) on 4 vCPUs (AMD EPYC).", "r²SCAN single point with band energies, 3 runs (8 atoms, 4×4×4 k-mesh): from 8 s (bands at 42 k-points) to 14 s (bands at 30 k-points) on 4 vCPUs (AMD EPYC), summing to 34 s.", "r²SCAN+SOC single point with band energies, 2 runs (8 atoms, 4×4×4 k-mesh): 30 s (bands at 34 k-points) and 93 s (bands at 177 k-points) on 16 vCPUs (Intel Xeon).", "BoltzTraP2, band interpolation and Boltzmann transport (8 atoms, 20 bands, 171 irreducible k-points): 6 s on 4 vCPUs (Intel Xeon).", "BoltzTraP2, band interpolation and search for valleys (8 atoms, 20 bands, 171 irreducible k-points): 2 s on 4 vCPUs (Intel Xeon).", "Together these used 37 vCPU-minutes."]}}